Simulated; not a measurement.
{"series": "Ions by the loss of CO from RuBrₙ(CO), in the gas", "what_changes": "the number of Br ligands, n", "about": "These values are gathered from the members' own records, and the series may have further members that aren't given here. A pair of members is compared in the methods that have both. The methods disagree on it if two put it in opposite orders, each by more than any stated margin, and it's otherwise too close to tell if one is within that margin. Signs are counted likewise. A percentage is null where the mean size is within the margin. Agreement between methods doesn't show that they're right.", "quantities": [{"quantity": "the threshold at 0 K of dissociative ionisation, in eV", "methods_and_checks": ["A threshold is the least energy that an electron has to bring for the parts at rest, with no barrier or resonance calculated, and a negative one means that the step gives out energy. Single points in PySCF, in a triple-zeta basis with diffuse functions (quadruple zeta for CCSD(T)), on ωB97X-D3(BJ) structures, with a shared spin–orbit shift and, unless the value is vertical, zero-point energy. A member may never have been made. Each ion has the lowest form that any start reached. Other isomers weren't searched for, and may lie lower. The check that follows covers only the members that are marked as within it. On 16 measured thresholds of dissociative ionisation (of halomethanes, three hydrides and three carbonyls), ωB97M-V is off by a mean of 0.25 eV (2.1%), which passes the limit of 3% that was set beforehand, as do its trends."], "members": [{"member": "e⁻ + Ru(CO) → Ru⁺ + CO + 2 e⁻", "note": "CCSD(T) is unsure, since its triples move it by 0.65 eV for this value. One determinant may give only part of the spin–orbit lowering of the free Ru⁺, so thresholds that produce it may be too high.", "ωB97M-V": 8.79, "PBE0-D3(BJ)": 9.43, "r²SCAN-D4": 9.93, "B2GP-PLYP-D3(BJ)": 9.32, "CCSD(T)": 9.14}, {"member": "e⁻ + RuBr2(CO) → RuBr2⁺ + CO + 2 e⁻", "note": "The methods disagree on the spin of RuBr2⁺: the sextet is lower in r²SCAN-D4, by up to 0.02 eV. The relaxed RuBr2⁺ is taken as the quartet in every method.", "ωB97M-V": 10.63, "PBE0-D3(BJ)": 10.8, "r²SCAN-D4": 10.83, "B2GP-PLYP-D3(BJ)": 10.72, "CCSD(T)": 10.65}], "agreement": {"margin": 0.05, "all methods": {"on_each_member's_sign": {"agree": 2, "disagree": 0}, "on_each_pair's_order": {"agree": 1, "disagree": 0}}, "PBE0-D3(BJ) against ωB97M-V": {"on_each_member's_sign": {"agree": 2, "disagree": 0}, "on_each_pair's_order": {"agree": 1, "disagree": 0}, "mean_difference": 0.405, "mean_absolute_difference_as_percent_of_the_mean_size": 4.2, "mean_absolute_difference_in_changes_between_members_as_percent_of_their_mean_size": 25.5}, "r²SCAN-D4 against ωB97M-V": {"on_each_member's_sign": {"agree": 2, "disagree": 0}, "on_each_pair's_order": {"agree": 1, "disagree": 0}, "mean_difference": 0.67, "mean_absolute_difference_as_percent_of_the_mean_size": 6.9, "mean_absolute_difference_in_changes_between_members_as_percent_of_their_mean_size": 51.1}, "B2GP-PLYP-D3(BJ) against ωB97M-V": {"on_each_member's_sign": {"agree": 2, "disagree": 0}, "on_each_pair's_order": {"agree": 1, "disagree": 0}, "mean_difference": 0.31, "mean_absolute_difference_as_percent_of_the_mean_size": 3.2, "mean_absolute_difference_in_changes_between_members_as_percent_of_their_mean_size": 23.9}, "CCSD(T) against ωB97M-V": {"on_each_member's_sign": {"agree": 2, "disagree": 0}, "on_each_pair's_order": {"agree": 1, "disagree": 0}, "mean_difference": 0.185, "mean_absolute_difference_as_percent_of_the_mean_size": 1.9, "mean_absolute_difference_in_changes_between_members_as_percent_of_their_mean_size": 17.9}}}, {"quantity": "the threshold at 0 K of dissociative attachment, with the electron on what remains, in eV", "methods_and_checks": ["A threshold is the least energy that an electron has to bring for the parts at rest, with no barrier or resonance calculated, and a negative one means that the step gives out energy. Single points in PySCF, in a triple-zeta basis with diffuse functions (quadruple zeta for CCSD(T)), on ωB97X-D3(BJ) structures, with a shared spin–orbit shift and, unless the value is vertical, zero-point energy. A member may never have been made. Each ion has the lowest form that any start reached. Other isomers weren't searched for, and may lie lower. Thresholds of attachment aren't checked against measurements."], "members": [{"member": "e⁻ + Ru(CO) → Ru⁻ + CO", "note": "One determinant may give only part of the spin–orbit lowering of the free Ru⁻, so thresholds that produce it may be too high.", "ωB97M-V": 0.96, "PBE0-D3(BJ)": 1.34, "r²SCAN-D4": 1.58, "B2GP-PLYP-D3(BJ)": 1.31, "CCSD(T)": 0.89}, {"member": "e⁻ + RuBr2(CO) → RuBr2⁻ + CO", "ωB97M-V": -1.68, "PBE0-D3(BJ)": -1.06, "r²SCAN-D4": -0.78, "B2GP-PLYP-D3(BJ)": -1.29, "CCSD(T)": -1.49}], "agreement": {"margin": 0.05, "all methods": {"on_each_member's_sign": {"agree": 2, "disagree": 0}, "on_each_pair's_order": {"agree": 1, "disagree": 0}}, "PBE0-D3(BJ) against ωB97M-V": {"on_each_member's_sign": {"agree": 2, "disagree": 0}, "on_each_pair's_order": {"agree": 1, "disagree": 0}, "mean_difference": 0.5, "mean_absolute_difference_as_percent_of_the_mean_size": 37.9, "mean_absolute_difference_in_changes_between_members_as_percent_of_their_mean_size": 9.1}, "r²SCAN-D4 against ωB97M-V": {"on_each_member's_sign": {"agree": 2, "disagree": 0}, "on_each_pair's_order": {"agree": 1, "disagree": 0}, "mean_difference": 0.76, "mean_absolute_difference_as_percent_of_the_mean_size": 57.6, "mean_absolute_difference_in_changes_between_members_as_percent_of_their_mean_size": 10.6}, "B2GP-PLYP-D3(BJ) against ωB97M-V": {"on_each_member's_sign": {"agree": 2, "disagree": 0}, "on_each_pair's_order": {"agree": 1, "disagree": 0}, "mean_difference": 0.37, "mean_absolute_difference_as_percent_of_the_mean_size": 28.0, "mean_absolute_difference_in_changes_between_members_as_percent_of_their_mean_size": 1.5}, "CCSD(T) against ωB97M-V": {"on_each_member's_sign": {"agree": 2, "disagree": 0}, "on_each_pair's_order": {"agree": 1, "disagree": 0}, "mean_difference": 0.06, "mean_absolute_difference_as_percent_of_the_mean_size": 9.8, "mean_absolute_difference_in_changes_between_members_as_percent_of_their_mean_size": 9.8}}}]}